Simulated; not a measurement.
{"formula": "CaAu5Zn", "space_group": "I-4m2", "property": "relaxed structure and formation energy", "method": {"name": "r²SCAN", "program": "dft", "known_error": "On alloys and other crystals with few anions or none in our tests, it missed measured formation enthalpies by 0.05 eV per atom and volumes by 1.5% on average. Its competing phases and elements may have used any of our builds. Put on one zero, their energies agreed within 0.13 meV per atom in nine of ten, but about one magnetic run in fifty ended in another state."}, "notes": ["A learned potential took the relaxation's first steps, and DFT finished it. No distortion of lower symmetry was looked for, except any that an order of spins or orbitals brings, so the crystal may be unstable against one.", "The values with spin–orbit coupling rest on a further run, with no atom moved. All the others leave it out.", "The hull is built from a list of measured and predicted phases of these elements, in the same method. Most of those were relaxed by a learned potential and then loosely by DFT, which in a few left the potential's cell as it was.", "In our tests the cohesive energies of 22 transition metals missed by 0.4 eV per atom on average, and a compound carries its elements' errors in proportion.", "The states at the Fermi level are averaged over about 0.1 eV.", "A label such as Au1 counts that element's sites, in the structure's order.", "The formation energy is relative to fcc Ca, fcc Au and hcp Zn.", "Our list of phases has no other structure of this formula, so none was compared."], "caution": "Some of these results are doubtful; see the notes after them.", "values": {"formation_energy_eV_per_atom": -0.455, "energy_above_hull_meV_per_atom": 0, "cohesive_energy_eV_per_atom": 3.41, "band_gap_eV": 0.0, "states_at_fermi_level_per_eV_per_atom": 0.3, "unenhanced_sommerfeld_coefficient_mJ_per_K2_per_mol_of_atoms": 0.7, "density_g_per_cm3": 13.68, "volume_Å3_per_atom": 18.9, "magnetic_order": "none", "formation_energy_with_spin_orbit_eV_per_atom": -0.46, "band_gap_with_spin_orbit_eV": 0.0, "states_at_fermi_level_with_spin_orbit_per_eV_per_atom": 0.3, "dimensions_of_bonding": 3, "is_polar": false, "nearest_neighbours_Å": {"Au–Zn": 2.64, "Au–Au": 2.8, "Ca–Au": 3.03}, "neighbours": {"Ca": "12 Au (4 at 3.03 and 8 at 3.30 Å)", "Au1": "2 Zn at 2.64 Å and 8 Au at 2.88 Å", "Au2": "6 Au (2 at 2.80, 2 at 2.84 and 2 at 2.88 Å), 2 Zn at 2.88 Å and 3 Ca (1 at 3.03 and 2 at 3.30 Å)", "Zn": "10 Au (2 at 2.64 and 8 at 2.88 Å)"}, "shortest_distances_of_other_pairs_Å": {"Ca–Zn": 3.78}, "lowest_mixture_of_other_formulas": [{"formula": "Ca2Au9Zn3", "space_group": "C2/c", "share_of_atoms": 0.667, "formation_energy_eV_per_atom": -0.488, "structure_is_from": "Alexandria"}, {"formula": "CaAu6", "space_group": "C2/c", "share_of_atoms": 0.333, "formation_energy_eV_per_atom": -0.388, "structure_is_from": "OQMD"}], "energy_above_that_mixture_meV_per_atom": 0}, "structure": {"cell": {"a": 7.077, "c": 5.283}, "sites": [["Ca", "2a", 0, 0, 0], ["Au", "2c", 0, 0.5, 0.25], ["Au", "8g", 0.3024, 0.3024, 0], ["Zn", "2d", 0, 0.5, 0.75]], "relaxed_in": "r²SCAN", "before_relaxation": {"source": "a calculated one, made by putting other elements into a structure from the Materials Project or the Crystallography Open Database and relaxing it with the learned potential PET-OMat", "space_group": "I-4m2", "cell": {"a": 7.144, "c": 5.329}, "sites": [["Ca", "2a", 0, 0, 0], ["Au", "2c", 0, 0.5, 0.25], ["Au", "8g", 0.3031, 0.3031, 0], ["Zn", "2d", 0, 0.5, 0.75]]}}, "notes_on_the_results": {"notes": ["In a separate calculation of its elastic constants at 0 K, a strain lowered the structure's energy, so it came out mechanically unstable. These values are for it undistorted.", "The relaxed crystal is itself among the listed phases, one built by analogy with a form of EuAu₅Cd.", "No lower state came from starting with parallel spins."]}, "run_times": {"relaxation_and_ground_state": ["The learned potential PET-MAD, first guess at the structure, which DFT may not use (7 atoms): 13 s on 4 vCPUs (AMD EPYC).", "r²SCAN single point, 5 runs (7 atoms): from 6 s (256 k-points, light settings) to 20 s (720 k-points) on 4 vCPUs, summing to 69 s.", "r²SCAN relaxation, 2 runs (7 atoms): 11 s (7×7×7 k-mesh, 5 steps) and 39 s (720 k-points, 4 steps) on 4 vCPUs (AMD EPYC).", "r²SCAN single point with band energies (7 atoms, 320 k-points, bands at 216 k-points): 27 s on 4 vCPUs (AMD EPYC 9R45).", "r²SCAN single point with density of states (7 atoms, 6×6×6 k-mesh, 12×12×12 k-mesh for the density of states): 29 s on 4 vCPUs (Intel Xeon Platinum 8259CL).", "r²SCAN+SOC single point with density of states (7 atoms, 6×6×6 k-mesh, 12×12×12 k-mesh for the density of states): 54 s on 4 vCPUs (Intel Xeon 6975P-C).", "Together these used 16 vCPU-minutes."]}}